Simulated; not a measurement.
{"formula": "NaCo(CO3)(PO4)", "space_group": "P2_1", "property": "orbital make-up of the electronic states", "method": {"name": "r²SCAN+U (U = 2.3 eV on Co), with Löwdin's projections of the states", "program": "our DFT code", "known_error": "In our tests on eleven compounds of Cr to Ni, VASP's U, which acts on other orbitals than our DFT code's, gave the d states 1 to 9 points more of the valence edge, in one made the lowest empty state another band's, and moved the d states' centre up by up to 0.4 eV and the anion's p down by up to 0.6 in the five where those were compared, while another choice of orbitals often changes a share by 10 to 60% of itself."}, "notes": ["Our DFT code projects the states on free atoms' orbitals, made orthogonal by Löwdin's method, and our own script averages over energy, so counts and shares are approximate.", "A shell's centre is the mean energy of the middle 80% of its filled states, over all its element's atoms, and its marks are the means around their 10% and 90% points. Its count includes its share of the bonds, so a formally empty shell has one too.", "What a shell has below the lowest energy that is counted, as in the 2s bands of N, O and F, is left out, so its count can be short.", "Energies are from the valence-band top, and states are counted down to −12 eV. A shell may have gaps between its marks, so its centre is a mean and needn't be a level. Weight in a distant band can pull a mark far out, and the centre too.", "The U lowers the filled states of the shell that it acts on and raises the empty ones, so these figures depend on its size.", "The shares of the highest filled and the lowest empty state are means over any states that are degenerate with them. Those within 0.3 eV can differ, since a flatter band nearby can outweigh that state.", "The rest of the states lies in shells that aren't named, such as most elements' outer s, or in no orbital, as between the atoms. Most metals' empty p shells aren't projected on, so their neighbours' counts and shares take in part of that weight.", "The remaining notes are on the crystal's structure and ground state.", "In our tests on oxides, the gap in r²SCAN with a U missed measured ones by 0.5 eV on average, and was about as often too wide as too narrow.", "r²SCAN+U can choose the wrong magnetic order, or give one to a crystal that really has none."], "caution": "The crystal's structure or ground state is in some doubt; see the notes after the results.", "values": {"filled_shells": {"Co 3d": {"electrons_per_atom": 6.9, "centre_eV": -3.43, "lower_mark_eV": -6.3, "upper_mark_eV": -0.9}, "C 2p": {"electrons_per_atom": 1.4, "centre_eV": -5.39, "lower_mark_eV": -6.5, "upper_mark_eV": -3.3}, "P 3p": {"electrons_per_atom": 1.0, "centre_eV": -5.14, "lower_mark_eV": -6.6, "upper_mark_eV": -2.3}, "O 2p": {"electrons_per_atom": 4.8, "centre_eV": -2.95, "lower_mark_eV": -6.8, "upper_mark_eV": -0.5}}, "shares_within_0.3_eV_of_the_valence_band_top_percent": {"O 2p": 94, "Co 3d": 5, "the rest": 1}, "shares_within_0.3_eV_of_the_conduction_band_bottom_percent": {"Co 3d": 49, "O 2p": 42, "P 3p": 1, "the rest": 7}, "shares_of_the_highest_filled_state_percent": {"O 2p": 96, "Co 3d": 3, "the rest": 1}, "shares_of_the_lowest_empty_state_percent": {"Co 3d": 57, "O 2p": 31, "P 3p": 3, "the rest": 9}}, "structure": {"cell": {"a": 4.973, "b": 6.018, "c": 9.151, "beta": 89.21}, "sites": [["Na", "2a", 0.212, 0, 0.2691], ["Co", "2a", 0.227, 0.8202, 0.8432], ["C", "2a", 0.3311, 0.8219, 0.5943], ["P", "2a", 0.2927, 0.3147, 0.9347], ["O", "2a", 0.0882, 0.8152, 0.6511], ["O", "2a", 0.1279, 0.3082, 0.0756], ["O", "2a", 0.2247, 0.5114, 0.8323], ["O", "2a", 0.2275, 0.122, 0.8294], ["O", "2a", 0.3899, 0.8326, 0.4651], ["O", "2a", 0.4052, 0.8229, 0.0304], ["O", "2a", 0.5047, 0.8166, 0.7023]], "relaxed_in": "r²SCAN+U (U = 2.3 eV on Co)", "starting_structure": "a calculated one from the Materials Project"}, "ground_state": {"method": "r²SCAN+U", "program": "our DFT code", "energy_above_hull_meV_per_atom": 89, "magnetic_order": "antiferromagnetic"}, "notes_on_the_results": {"notes": ["The remaining notes are on the crystal's structure and ground state.", "The crystal's relaxation moved far from the starting structure.", "The electrons with a U may settle in several states, and this is the lowest that a search found in this cell."]}, "run_times": {"this_property": ["Our DFT code, r²SCAN+U single point with density of states (44 atoms, 45 k-points, 330-point k-mesh for the density of states, spin-polarised): 11 min on 16 vCPUs (Intel Xeon)."]}}